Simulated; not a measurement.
{"formula": "CaZrS3", "space_group": "Pnma", "property": "point defect", "of": {"defect": "Ca vacancy"}, "method": {"name": "HSE06 supercell at one k-point, with the atoms held where r²SCAN left them after a search in PBEsol, and corrected for its size", "program": "VASP 6.6.1, with our DFT code for the band gap and the permittivities, and pydefect 0.10.1 for the correction"}, "notes": ["Charges from +4 to −2 were calculated, in a supercell of 60 atoms whose images lie 9.6 Å apart. There, at one mean-value k-point, away from Γ, VASP relaxed 56 defect structures with PBEsol, and then, with r²SCAN, the best at each charge that the defect held. A relaxation stops, often at its first step in the second functional, once it is predicted to gain under 4 meV more in the first or 8 meV in the second, and that gain is counted. One that runs out of steps may have up to 50 meV left. The size correction (after Kumagai and Oba) uses a static permittivity of 45 to 46 by axis.", "Only the nearest neighbours are listed, so longer bonds may be left out.", "The remaining notes are on the crystal's structure and ground state.", "The gap in r²SCAN is typically 20 to 30% too narrow, by our tests."], "caution": "Some of these results are doubtful; see the notes after them.", "structure": {"cell": {"a": 7.056, "b": 9.623, "c": 6.556}, "sites": [["Ca", "4c", 0.0921, 0.25, 0.4671], ["Zr", "4a", 0, 0, 0], ["S", "4c", 0.4648, 0.25, 0.6253], ["S", "8d", 0.1904, 0.5635, 0.683]], "relaxed_in": "r²SCAN", "starting_structure": "a calculated one from the Materials Project"}, "values": {"host_band_gap_eV": 2.03, "stable_charges": [4, 2, -2], "further_charges_may_be_stable": true, "transition_levels": [{"charges": "+4/+2", "above_valence_band_eV": 0.27, "below_conduction_band_eV": 1.76}, {"charges": "+2/-2", "above_valence_band_eV": 0.82, "below_conduction_band_eV": 1.21}]}, "ground_state": {"method": "r²SCAN", "program": "our DFT code", "energy_above_hull_meV_per_atom": 29, "magnetic_order": "none"}, "notes_on_the_results": {"notes": ["VASP then ran HSE06 on eight of the defect's structures and on the perfect cell, with the atoms held. Those are the states that were stable in r²SCAN or might become so, and the hybrid hasn't tested any other charge. The valence-band top is the perfect cell's highest level, moved by r²SCAN's step from its k-point to the true top, and the gap of 2.0 eV is HSE06's by our DFT code.", "As the Fermi level rises through the gap, the defect's charge goes from +4 to +2, then −2. (+4/+2) lies 0.27 eV above the valence-band top and 1.76 eV below the conduction-band bottom. It takes more than one electron at once (negative U), and there the charge +3 lies 0.69 eV higher. (+2/−2) lies 0.82 eV above the valence-band top and 1.21 eV below the conduction-band bottom. It takes more than one electron at once (negative U), and there the charge +1 lies 0.88 eV higher, 0 lies 0.13 eV higher and −1 lies 0.58 eV higher.", "Counting from the valence-band top, the study from r²SCAN's energies, in the same gap, has (+4/+2) at 0.20 eV; (+2/−2) at 0.73 eV. Not all of that study's levels are settled.", "At a charge of −2, its 8 nearest S (at first 2.82 to 3.40 Å away) move by up to 0.2 Å outwards and 0.1 Å inwards. At a charge of +2, one S atom nearby moves 2.8 Å, into the empty site, and then has 2 S at 2.07 Å. At a charge of +4, one S atom nearby moves 2.1 Å towards the site, and then has 2 S at 2.07 to 2.12 Å, and 5 atoms have between them formed 3 S–S bonds of 2.07 to 2.12 Å.", "At a charge of 0 or above, the vacancy's holes can bond the anions around it in many ways. So further starting structures brought those anions together, or moved one towards the empty site. The most promising new structures, if any, were also relaxed in r²SCAN, and count where it finds them clearly lower. A still lower one isn't ruled out. That near the valence-band top, and at so high a charge, (+4/+2) may not lie in the gap at all, given the error of the correction for the cell's size.", "The study in r²SCAN has these doubts, which the hybrid hasn't tested. With the Fermi level at the valence-band top, Zr on Ca's site and a distant vacancy of Zr together cost 1.2 eV less, so there this vacancy may turn into such a pair."], "on_the_method": {"known_error": "This sort of defect wasn't checked systematically, but donors' levels deeper than 0.1 eV were 0.3 eV from measured ones on average, and anion vacancies' 0.5 eV."}}, "run_times": {"this_property": ["Our DFT code, r²SCAN single point (20 atoms, 24 k-points): 12 s on 4 vCPUs (AMD EPYC).", "Our DFT code, HSE06 single point with band energies (20 atoms, 24 k-points, bands at 5 k-points): 3.0 min on 16 vCPUs (AMD EPYC).", "Our DFT code, r²SCAN single point with band energies (20 atoms, 54 k-points, bands at 4 k-points): 20 s on 4 vCPUs (AMD EPYC).", "Our DFT code, r²SCAN DFPT Γ-point phonons, permittivity and Born charges with their ground state (20 atoms, 36 k-points, 210-point k-mesh for the density and further k-points of its own for the field's response): 2.6 min on 16 vCPUs (AMD EPYC).", "pydefect, finite-size charge corrections, 62 runs: 2 to 4 s each on 4 vCPUs, summing to 2.2 min.", "Its runs, timed or not, include those on the perfect crystal, and the semilocal search for the defect's structures."]}}